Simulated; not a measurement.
{"formula": "Fr2PbF6", "space_group": "P-3m1", "property": "refractive index and optical absorption", "method": {"name": "r²SCAN by independent particles, moved to HSE06's gap, without excitons, local fields, phonons or spin–orbit coupling", "program": "dft", "known_error": "In our tests on 54 crystals with direct gaps over 1.2 eV, it missed the refractive index measured below the gap by 3% on average, while Abbe numbers were about a quarter too high, and absorption near the edge was often only half the measured."}, "notes": ["If p, d or f levels of Pb form a band edge, spin–orbit coupling mixes them, which can brighten a weak or forbidden transition, though not one that parity forbids, and can shrink the spread between polarisations.", "The onsets share the error of HSE06's gap. In our tests on ten halides of Tl or Pb, HSE06 without spin–orbit coupling missed the measured gap by 0.3 eV on average, either way.", "The remaining notes are on the crystal's structure and ground state.", "Rough estimates, from structures that learned potentials relaxed, put some other structures of this formula higher, and DFT didn't calculate them.", "Nearly all the compounds of Fr from which the hull is built are copies of like elements' compounds, so a missing competing phase is likelier than usual.", "The gap of a halide in r²SCAN is typically 25 to 35% too narrow, by our tests.", "With spin–orbit coupling a gap in r²SCAN is usually too narrow, so it needn't be nearer the real one than the gap without."], "caution": "Some of these results are doubtful; see the notes after them.", "structure": {"cell": {"a": 6.55, "c": 5.093}, "sites": [["Fr", "2d", "1/3", "2/3", 0.2976], ["Pb", "1a", 0, 0, 0], ["F", "6i", 0.1539, 0.8461, 0.7774]], "relaxed_in": "r²SCAN", "starting_structure": "a guess, made by putting other elements into another crystal's structure, with its cell estimated from like compounds, by learned potentials and a fit to DFT's volumes"}, "values": {"refractive_index_at_long_wavelengths": 1.58, "electronic_permittivity": 2.5, "refractive_index_at_589_nm": 1.6, "refractive_index_at_589_nm_by_polarisation": {"across c": 1.6, "along c": 1.59}, "birefringence_at_long_wavelengths": 0.017, "birefringence_at_589_nm": 0.017, "abbe_number": 52, "onset_of_direct_absorption_at_1_per_μm_eV": 5.71, "onset_above_band_gap_eV": 0.12, "onset_of_direct_absorption_at_10_per_μm_eV": 5.96, "direct_absorption_at_589_nm_per_μm": 0, "efficiency_of_an_ideal_solar_cell_0.5_μm_thick_by_direct_absorption_percent": 0.0}, "ground_state": {"method": "r²SCAN", "program": "dft", "energy_above_hull_meV_per_atom": 0, "magnetic_order": "none"}, "notes_on_the_results": {"notes": ["Every transition is moved up by 1.20 eV, which makes the least direct gap 5.61 eV, as in HSE06. That is also its band gap, to within 0.02 eV.", "The transition across r²SCAN's least direct gap, at Γ, is forbidden or nearly so: its Kane energy 2|p|²/m is under 0.01 eV. The first transition at that point whose mean Kane energy is 1 eV or more lies 0.10 eV higher.", "Some polarisation reaches 1 per μm at 5.67 eV, and at 5.77 eV all of them do, a spread of 0.10 eV. By axis, it is first reached at 5.77 eV across c and 5.67 eV along c.", "Up to 13 eV, the mean ε₂, smoothed by 0.1 eV, has peaks of 1.7 at 6.4 eV, 3.9 at 8.1 eV and 0.34 at 9.0 eV.", "Spin–orbit coupling, which is left out, narrows the least direct gap by 0.40 eV, and may move the onsets by as much."]}, "run_times": {"this_property": ["HSE06 single point with band energies (9 atoms, 36 k-points, bands at 3 k-points): 11 s on 16 vCPUs (AMD EPYC).", "r²SCAN single point with independent-particle optics, 2 runs (9 atoms, 150 k-points): 19 s (1 k-point for the optics, 20 empty bands) and 8.4 min (37 empty bands, k·p interpolation between the k-points) on 4 vCPUs (Intel Xeon).", "Together these used 38 vCPU-minutes."]}}